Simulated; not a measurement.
{"material": "amorphous SiO₂/largely crystalline HfO₂ with an oxide layer of 75% Li and 25% Dy", "family": "dipole layers between amorphous silica and largely crystalline hafnia", "design": {"dopant": "Li", "codopant": "Dy", "share": 25}, "added_cations_1e14_per_cm2": {"Dy": 1.81, "Li": 5.44}, "method": "Learned potentials made this structure. NEP89 quenched the two films, and PET-MAD relaxed them, and then, with every mass set to 25 u, melted the middle of the stack at 5000 K, held it at 3200 K for 4.5 ps, cooled it to 1400 K in 9 ps and then to 100 K, and relaxed it. r²SCAN in our DFT code at 500 eV (PAW, Γ point, dipole correction) then relaxed it for up to 12 steps, towards 0.12 eV/Å. Atoms tagged 0 stayed where the potentials put them, and those tagged 2 moved as one body. The undoped stacks' and crystalline oxides' values were calculated beforehand in our DFT code, with the same PAW files. A threshold shift is the vacuum step of a blank, which is the same stack with a layer of HfO₂, less this stack's. The learned potential is poor for open 4f shells, so it melted Y in place of Dy, and only the DFT relaxation tells the two apart. There Dy is trivalent, with its 4f electrons held in the core, so their levels are left out of the gap.", "check_against_measurements": "This method missed its check: for six elements, differences between mean shifts were 0.32 V off, where 0.25 was allowed and predicting no change gives 0.44. That supports a large change's direction, and not its size. The other quantities are unchecked. Measured with Dy alone, in other stacks: about −0.25 V from a 1 nm cap, of which an unknown share reached the interface (Van Elshocht et al., Journal of Vacuum Science and Technology B 27, 209, 2009). No measured shift was compared for Li.", "limits": "There is no silicon channel, gate metal or fixed charge, and the layer was put at the interface by hand. The potentials have no explicit long-range electrostatics. PET-MAD's energies favour large dipoles more than r²SCAN's do, so it probably exaggerates differences between layers. The slab's free faces can set its gap. The melt's height is fixed by an assumed volume for each oxide, which the added thickness mostly repeats.", "note": "This is one small glass. Its step scatters from glass to glass by 0.6 to 1.2 V, depending on the layer, so only the mean of many is a prediction. A state's shares are as our DFT code divides it among the atoms, and another division would give other shares.", "caution": "Some of these results are doubtful; see the notes after them.", "zero_of_the_shifts": "The blank only adds HfO₂ to HfO₂, which should shift nothing, yet its vacuum step lies 0.26 ± 0.05 V from that of the stack with no layer, for an unknown cause. So the zero of these shifts is unsure by about that much, and those from the blank were mostly more negative than the measured ones.", "threshold_shift_of_all_cells_V": {"mean": -0.707, "standard_error": 0.075, "cells": 128, "mean_from_the_stack_with_no_layer": -0.443}, "r2SCAN": {"vacuum_step_hafnia_less_silica_eV": 0.033, "slab_gap_eV": 4.223, "highest_filled_state_shares": {"O": 0.95, "Si": 0.0, "Hf": 0.04, "Dy": 0.0, "Li": 0.01}, "lowest_empty_state_shares": {"O": 0.7, "Si": 0.28, "Hf": 0.01, "Dy": 0.0, "Li": 0.02}, "threshold_shift_V": -1.415, "largest_force_left_eV_per_angstrom": 0.092, "dopants": {"Dy": {"effective_coordination_number": 4.95, "oxygen_bond_angstrom": 2.259, "share_of_its_oxygens_on_Si": 0.4, "share_of_its_oxygens_on_Hf": 0.6}, "Li": {"effective_coordination_number": 3.53, "oxygen_bond_angstrom": 1.961, "share_of_its_oxygens_on_Si": 0.55, "share_of_its_oxygens_on_Hf": 0.59}}, "Si_O_Si_bridges": 44, "oxygens_on_one_Si": 9, "O_O_bonds": 0}, "structure_from_the_learned_potentials": {"cell_angstrom": [10.5, 10.5, 28.0], "elements": "O O O O O O O O Si O Si O O O Si O Si O O Si O Si O O Si Si Si O O O Si O O O Si O Si O O O Si O O O O O O O O Si Si Si Si O Si O O O O Si O O Si O Si O Si O O O Si Si Hf O O Hf Hf O O O O Hf O O O O O Hf O Hf O O O O Hf O O Hf O Hf O Hf O O O O O O Hf O O O O Hf Hf Hf O Hf O O Hf O O O Hf O Hf O O O Hf Hf O O Hf O Hf O O O Hf O Hf O Dy O Li Li O O O O Li O Li Li Li Dy", "tags": "00101010110110110010100000011110010101010110100010100010111100111010101121212222121221211112112121121212221122221211212211212212212211211112121111111111111111", "positions_angstrom": [[5.346, 7.885, 5.532], [6.791, 5.822, 5.933], [7.242, 1.194, 13.842], [0.037, 2.566, 6.748], [6.84, 8.523, 12.396], [3.437, 4.273, 8.167], [8.329, 4.164, 12.022], [1.665, 0.792, 5.78], [5.64, 1.316, 13.94], [7.592, 2.233, 10.264], [1.586, 2.216, 6.542], [7.161, 4.778, 9.796], [5.097, 2.648, 14.748], [2.336, 8.826, 7.279], [8.085, 0.845, 9.528], [1.729, 3.559, 9.882], [7.77, 0.373, 6.381], [4.191, 5.452, 5.909], [9.609, 6.052, 16.079], [1.474, 7.513, 7.755], [4.855, 1.386, 12.442], [8.383, 5.905, 6.202], [7.542, 0.557, 7.976], [5.347, 9.317, 7.729], [9.937, 8.491, 5.992], [5.214, 8.133, 8.843], [2.143, 9.734, 5.918], [0.445, 4.024, 12.113], [7.425, 10.239, 10.464], [3.794, 8.311, 9.828], [0.397, 0.276, 10.686], [5.153, 6.782, 7.928], [8.458, 3.424, 8.068], [5.699, 3.651, 11.6], [2.932, 2.97, 8.982], [3.045, 3.242, 12.105], [5.375, 6.476, 6.331], [8.983, 8.11, 10.822], [8.534, 5.994, 7.828], [1.351, 8.019, 11.691], [9.028, 3.075, 6.57], [10.299, 9.947, 11.91], [9.715, 5.138, 9.99], [8.937, 9.77, 6.082], [9.958, 6.422, 12.343], [9.098, 7.178, 5.456], [3.725, 9.862, 5.476], [1.899, 6.135, 6.975], [9.731, 0.74, 9.609], [8.52, 4.809, 8.938], [7.422, 8.691, 10.945], [2.922, 4.879, 6.736], [5.168, 9.394, 6.1], [10.449, 7.977, 7.447], [10.114, 8.166, 12.189], [0.84, 8.941, 5.213], [6.505, 7.971, 9.78], [1.071, 1.577, 11.398], [1.595, 9.919, 9.946], [1.549, 3.103, 11.416], [6.382, 10.398, 5.667], [2.355, 1.893, 7.929], [2.175, 8.421, 10.332], [4.085, 2.321, 9.93], [8.872, 4.606, 15.953], [8.192, 1.866, 5.873], [4.451, 2.606, 11.5], [2.261, 3.598, 5.944], [1.47, 7.292, 9.328], [8.988, 4.465, 5.718], [9.729, 5.015, 11.675], [7.176, 3.636, 10.957], [3.952, 2.346, 22.362], [9.487, 8.563, 13.66], [2.663, 4.099, 22.732], [5.738, 7.849, 17.109], [1.286, 4.098, 21.262], [0.164, 9.348, 20.965], [7.944, 5.841, 20.771], [7.938, 9.343, 20.77], [1.438, 2.136, 17.086], [3.948, 9.346, 22.362], [1.989, 4.047, 14.592], [5.417, 5.847, 20.964], [5.102, 7.596, 22.783], [6.766, 4.066, 19.254], [2.69, 9.346, 20.779], [2.677, 5.857, 15.054], [6.253, 5.801, 17.302], [0.953, 2.424, 15.19], [6.377, 2.318, 17.128], [7.908, 7.595, 22.723], [6.737, 0.604, 19.174], [5.165, 10.386, 14.527], [1.285, 7.599, 21.263], [7.363, 4.519, 15.262], [2.657, 0.596, 22.733], [3.013, 9.314, 18.531], [1.555, 7.527, 19.051], [3.954, 5.846, 22.36], [10.283, 0.724, 15.492], [6.537, 4.098, 21.257], [3.879, 0.73, 18.494], [10.349, 7.599, 22.787], [5.104, 4.097, 22.784], [2.66, 7.599, 22.735], [4.272, 9.245, 16.899], [1.692, 4.13, 19.199], [9.197, 9.346, 22.354], [2.694, 5.85, 20.778], [0.166, 2.348, 20.966], [5.413, 9.348, 20.967], [9.543, 6.563, 18.699], [9.199, 2.347, 22.355], [5.568, 3.998, 16.335], [0.276, 0.294, 17.368], [5.1, 0.597, 22.786], [2.752, 2.369, 18.627], [7.907, 0.599, 22.719], [10.347, 0.597, 22.783], [0.199, 7.272, 17.388], [9.123, 0.927, 18.34], [7.91, 4.099, 22.732], [6.964, 7.713, 18.979], [6.53, 0.598, 21.254], [7.941, 2.355, 20.771], [8.024, 9.576, 18.636], [0.169, 5.849, 20.97], [10.351, 4.096, 22.785], [1.436, 0.52, 19.12], [1.284, 0.598, 21.261], [9.198, 5.845, 22.357], [4.536, 5.359, 15.193], [9.681, 9.026, 17.561], [6.533, 7.598, 21.253], [4.12, 7.391, 18.549], [2.902, 5.754, 18.662], [6.973, 9.494, 16.994], [1.928, 6.092, 16.898], [2.692, 2.344, 20.78], [7.762, 5.743, 18.663], [5.414, 2.348, 20.966], [7.69, 2.376, 18.56], [8.64, 4.088, 17.538], [3.15, 9.673, 15.041], [9.681, 3.488, 15.104], [8.083, 2.864, 14.152], [10.335, 10.246, 13.838], [2.604, 7.679, 14.423], [3.93, 3.989, 17.823], [2.251, 1.162, 14.397], [6.222, 7.688, 15.227], [9.766, 7.25, 9.326], [1.691, 9.321, 16.957], [3.349, 2.788, 14.013], [6.283, 6.05, 14.484], [5.516, 0.518, 17.468], [7.332, 9.293, 14.327]]}, "structure_after_r2SCAN": {"cell_angstrom": [10.5, 10.5, 28.0], "elements": "O O O O O O O O Si O Si O O O Si O Si O O Si O Si O O Si Si Si O O O Si O O O Si O Si O O O Si O O O O O O O O Si Si Si Si O Si O O O O Si O O Si O Si O Si O O O Si Si Hf O O Hf Hf O O O O Hf O O O O O Hf O Hf O O O O Hf O O Hf O Hf O Hf O O O O O O Hf O O O O Hf Hf Hf O Hf O O Hf O O O Hf O Hf O O O Hf Hf O O Hf O Hf O O O Hf O Hf O Dy O Li Li O O O O Li O Li Li Li Dy", "tags": "00101010110110110010100000011110010101010110100010100010111100111010101121212222121221211112112121121212221122221211212211212212212211211112121111111111111111", "positions_angstrom": [[5.346, 7.885, 5.532], [6.791, 5.822, 5.933], [7.231, 0.684, 13.751], [0.037, 2.566, 6.748], [6.876, 8.31, 12.314], [3.437, 4.273, 8.167], [8.398, 4.07, 11.972], [1.665, 0.792, 5.78], [5.631, 0.814, 13.8], [7.611, 2.17, 10.236], [1.586, 2.216, 6.542], [7.169, 4.74, 9.812], [5.07, 2.073, 14.694], [2.336, 8.826, 7.279], [8.105, 0.78, 9.529], [1.753, 3.503, 9.925], [7.77, 0.373, 6.381], [4.191, 5.452, 5.909], [9.674, 5.419, 15.959], [1.474, 7.513, 7.755], [4.896, 1.122, 12.289], [8.383, 5.905, 6.202], [7.542, 0.557, 7.976], [5.347, 9.317, 7.729], [9.937, 8.491, 5.992], [5.214, 8.133, 8.843], [2.143, 9.734, 5.918], [0.522, 3.987, 12.113], [7.468, 10.165, 10.467], [3.814, 8.296, 9.83], [0.393, 0.207, 10.697], [5.153, 6.782, 7.928], [8.458, 3.424, 8.068], [5.754, 3.485, 11.632], [2.932, 2.97, 8.982], [3.111, 3.038, 12.101], [5.375, 6.476, 6.331], [9.028, 8.028, 10.741], [8.534, 5.994, 7.828], [1.402, 7.973, 11.693], [9.028, 3.075, 6.57], [10.289, 9.839, 11.889], [9.755, 5.077, 9.947], [8.937, 9.77, 6.082], [10.02, 6.34, 12.243], [9.098, 7.178, 5.456], [3.725, 9.862, 5.476], [1.899, 6.135, 6.975], [9.749, 0.672, 9.598], [8.52, 4.809, 8.938], [7.467, 8.598, 10.896], [2.922, 4.879, 6.736], [5.168, 9.394, 6.1], [10.449, 7.977, 7.447], [10.14, 8.052, 12.123], [0.84, 8.941, 5.213], [6.542, 7.943, 9.705], [1.034, 1.509, 11.427], [1.612, 9.884, 9.95], [1.594, 3.007, 11.454], [6.382, 10.398, 5.667], [2.355, 1.893, 7.929], [2.202, 8.394, 10.334], [4.126, 2.294, 9.871], [8.947, 3.965, 15.835], [8.192, 1.866, 5.873], [4.512, 2.436, 11.458], [2.261, 3.598, 5.944], [1.485, 7.278, 9.321], [8.988, 4.465, 5.718], [9.787, 4.918, 11.632], [7.213, 3.565, 10.948], [4.079, 1.659, 22.265], [9.502, 8.355, 13.6], [2.79, 3.412, 22.635], [5.833, 7.19, 16.963], [1.414, 3.411, 21.165], [0.291, 8.661, 20.869], [8.071, 5.154, 20.674], [8.066, 8.656, 20.674], [1.577, 1.45, 17.029], [4.076, 8.659, 22.266], [2.055, 3.38, 14.525], [5.544, 5.16, 20.867], [5.23, 6.909, 22.686], [6.878, 3.386, 19.143], [2.818, 8.659, 20.682], [2.756, 5.192, 14.966], [6.384, 5.156, 17.181], [1.003, 1.786, 15.178], [6.485, 1.642, 17.005], [8.036, 6.908, 22.627], [6.829, -0.069, 19.068], [5.119, 9.862, 14.299], [1.413, 6.912, 21.167], [7.436, 3.865, 15.152], [2.785, -0.091, 22.637], [3.116, 8.637, 18.409], [1.663, 6.853, 18.949], [4.081, 5.159, 22.263], [10.252, 0.178, 15.526], [6.665, 3.411, 21.16], [3.995, 0.039, 18.394], [10.476, 6.912, 22.69], [5.232, 3.41, 22.688], [2.788, 6.912, 22.638], [4.355, 8.579, 16.746], [1.817, 3.448, 19.102], [9.324, 8.659, 22.258], [2.821, 5.163, 20.682], [0.294, 1.661, 20.869], [5.54, 8.661, 20.87], [9.674, 5.827, 18.593], [9.326, 1.66, 22.259], [5.649, 3.349, 16.28], [0.368, -0.371, 17.326], [5.227, -0.09, 22.69], [2.886, 1.688, 18.553], [8.034, -0.088, 22.623], [10.474, -0.09, 22.687], [0.295, 6.597, 17.298], [9.225, 0.246, 18.309], [8.037, 3.412, 22.636], [7.079, 7.04, 18.866], [6.657, -0.089, 21.158], [8.068, 1.668, 20.675], [8.109, 8.903, 18.545], [0.297, 5.162, 20.874], [10.479, 3.409, 22.689], [1.561, -0.17, 19.035], [1.411, -0.089, 21.165], [9.326, 5.158, 22.261], [4.616, 4.765, 15.178], [9.788, 8.349, 17.527], [6.66, 6.911, 21.157], [4.22, 6.718, 18.413], [3.0, 5.084, 18.57], [7.069, 8.846, 16.878], [2.015, 5.419, 16.804], [2.819, 1.657, 20.683], [7.87, 5.071, 18.567], [5.542, 1.661, 20.869], [7.788, 1.693, 18.453], [8.736, 3.414, 17.406], [3.172, 9.001, 14.914], [9.767, 2.88, 14.955], [8.131, 2.248, 14.139], [10.362, 9.958, 13.823], [2.65, 6.997, 14.303], [4.049, 3.32, 17.752], [2.194, 0.487, 14.276], [6.3, 7.1, 15.075], [9.813, 7.172, 9.297], [1.78, 8.67, 16.842], [3.33, 2.086, 13.908], [6.346, 5.412, 14.432], [5.614, -0.144, 17.368], [7.357, 8.85, 14.32]]}, "notes_on_the_results": {"known_limit": "Where our DFT code holds a lanthanide's 4f shell in the core, it uses pslibrary's PAW files with an added f projector. That projector was set by agreement with VASP, so a repeat in VASP isn't wholly independent. "}, "run_times": ["melt and quench of 2 cells with the learned potential PET-MAD, 64 runs (158 atoms): 2,567 to 4,824 s each on 4 vCPUs (AMD EPYC, Intel Xeon).", "r²SCAN relaxation in our DFT code, 128 runs (158 atoms): 110 to 700 s each on 16 vCPUs (AMD EPYC, Intel Xeon).", "HSE06 single point in our DFT code, 4 runs (158 atoms): 462 to 659 s each on 16 vCPUs (AMD EPYC)."]}